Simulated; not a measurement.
{"formula": "ScPd4Ga2Al", "space_group": "R-3m", "property": "electric field gradients and quadrupole couplings", "method": {"name": "r²SCAN", "program": "our DFT code", "known_error": "In our tests on 74 crystals, 83 quadrupole couplings of various elements lay typically 10% from the measured ones, and within 25% four times in five, though small ones can be far off."}, "notes": ["The gradients are for atoms at rest. Vzz is the tensor's principal value of largest size. A coupling is the size of eQVzz/h, for the isotope's tabulated quadrupole moment Q (Stone, IAEA, INDC(NDS)-0833, 2021). A site's number counts its element's sites in the structure's order."], "caution": "Some of these results are doubtful; see the notes after them.", "structure": {"cell": {"a": 4.405, "c": 21.661}, "sites": [["Sc", "3a", 0, 0, 0], ["Pd", "6c", 0, 0, 0.1295], ["Pd", "6c", 0, 0, 0.3839], ["Ga", "6c", 0, 0, 0.2529], ["Al", "3b", 0, 0, 0.5]], "relaxed_in": "r²SCAN", "starting_structure": "a calculated one from the Alexandria database"}, "values": {"sites": {"Sc": {"Vzz_1e21_V_per_m2": -0.53, "asymmetry": 0.0, "isotope": "45Sc", "quadrupole_coupling_size_MHz": 2.8, "highest_NQR_line_MHz": 0.6}, "Pd1": {"Vzz_1e21_V_per_m2": 3.35, "asymmetry": 0.0, "isotope": "105Pd", "quadrupole_coupling_size_MHz": 53.5, "highest_NQR_line_MHz": 16.1}, "Pd2": {"Vzz_1e21_V_per_m2": 1.71, "asymmetry": 0.0, "isotope": "105Pd", "quadrupole_coupling_size_MHz": 27.3, "highest_NQR_line_MHz": 8.2}, "Ga": {"Vzz_1e21_V_per_m2": 2.06, "asymmetry": 0.0, "isotope": "69Ga", "quadrupole_coupling_size_MHz": 8.53, "highest_NQR_line_MHz": 4.26}, "Al": {"Vzz_1e21_V_per_m2": -0.87, "asymmetry": 0.0, "Vzz_axis": "along c (towards a neighbouring Pd)", "isotope": "27Al", "quadrupole_coupling_size_MHz": 3.09, "highest_NQR_line_MHz": 0.928}}}, "ground_state": {"method": "r²SCAN", "program": "our DFT code", "energy_above_hull_meV_per_atom": 43, "magnetic_order": "none"}, "notes_on_the_results": {"notes": ["By Löwdin's projections, Al's p orbital along the axis of Vzz holds 0.73 electrons, and the two across it 0.72 each on average. These counts move charge from anions to cations, so they compare only between sites with like neighbours, and to about 0.03 electron. In our tests an imbalance of under 0.2 electron followed the gradient poorly.", "The gradient at Pd1 and Pd2 is what is left of large parts that cancel. In our repeats of gradients over 0.3 × 10²¹ V/m² that passed our other checks, our DFT code's and VASP's sizes differed by over a quarter at 3 of 36 sites of Pd and 12 of 55 of Pt.", "At Sc, Pd1, Pd2 and Ga, a coarser mesh of k-points may change the gradient by up to a quarter, or by 0.04 × 10²¹ V/m² where it is small."]}, "run_times": {"this_property": ["Our DFT code, r²SCAN single point with electric field gradients, 2 runs (8 atoms): 10 s (1,728 k-points) and 17 s (4,000 k-points) on 16 vCPUs (AMD EPYC).", "Our DFT code, r²SCAN single point (8 atoms, 864 k-points): 24 s on 4 vCPUs (AMD EPYC).", "Together these used 8.8 vCPU-minutes."]}}